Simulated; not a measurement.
{"formula": "Ca3AlN3", "space_group": "P2_1/c", "property": "lattice thermal conductivity", "of": {"temperature_K": 600}, "method": {"name": "the phonons' Boltzmann equation with three-phonon, four-phonon and isotope scattering, and wave-like tunnelling between branches, on forces from r²SCAN", "program": "The DFT code, phono3py 4.13 and FourPhonon 1.3, with our own scripts for the force constants", "known_error": "In our test of r²SCAN near 300 K on 7 crystals with such strongly damped phonons, it was typically a factor of 1.4 from the measured value, and mostly too low."}, "notes": ["The crystal is taken as perfectly ordered, and any mixing of its elements on one kind of site, as in a solid solution, would usually lower the conductivity, and greatly if their masses differ widely.", "The conductivity is a mean over directions, for the perfect lattice as it is at 0 K, whether or not that survives to this temperature.", "The force constants were fitted to the forces in 70 randomly displaced supercells, with Born charges found by perturbation theory with r²SCAN.", "The strongest bonds set the cubic forces' share, which says little of a loosely held atom.", "The carriers' medians are weighted by the heat that each mode carries, and that of the free path needn't be the product of the other two. These medians follow whichever modes still carry the heat, so more scattering can raise them.", "Branches are counted from the lowest at each wavevector.", "The phonons' mesh has 175 wavevectors, and a listed mode's share of the heat is that of all its equivalent wavevectors together. The modes nearest Γ also stand for the longer waves that the mesh misses, so their shares, and those of the lowest frequencies, depend on the mesh. The four-phonon rates are sampled at random, so the lifetime and share of a mode that is scattered mostly that way can be far off.", "Tunnelling between branches is in the conductivity, and is left out of the shares of the heat and of the medians.", "The grains' walls are taken to scatter every phonon. The values by axis within one grain have the bulk crystal's tunnelling.", "An element's sites are numbered in the order in which the structure lists them.", "Wavevectors q are in the reciprocal axes of the conventional cell.", "The remaining notes are on the crystal's structure and ground state.", "The gap in r²SCAN is typically 20 to 30% too narrow, by our tests."], "caution": "Some of these results are doubtful; see the notes after them.", "values": {"conductivity_W_per_m_K": 2.1, "conductivity_by_axis_W_per_m_K": {"a": 2.1, "b": 2.0, "c": 2.1}, "isotopically_pure_conductivity_W_per_m_K": 2.1, "conductivity_in_100_nm_grains_W_per_m_K": 1.9, "conductivity_by_axis_within_one_100_nm_grain_W_per_m_K": {"a": 2.0, "b": 1.9, "c": 1.9}, "frequency_below_which_heat_is_carried_in_100_nm_grains_cm-1": {"50%": 81, "90%": 290}, "percent_of_heat_by_the_lowest_three_branches_in_100_nm_grains": 56, "lattice_thermal_diffusivity_mm2_per_s": 0.79, "isochoric_heat_capacity_MJ_per_m3_K": 2.66, "heat_carriers": {"median_free_path_nm": 8.3, "median_speed_km_per_s": 3.5, "median_lifetime_ps": 1.8, "percent_of_heat_capacity_that_carries_half_the_heat": 0.54}, "frequency_below_which_heat_is_carried_cm-1": {"50%": 73, "90%": 273}, "percent_of_heat_by_frequency_cm-1": {"0 to 50": 28, "50 to 100": 38, "100 to 150": 10, "150 to 200": 8, "200 to 250": 5, "250 to 300": 3, "300 to 350": 2, "350 to 400": 1, "over 400": 5}, "percent_of_heat_by_branch": {"1": 19, "2": 27, "3": 15, "4": 6, "5": 1, "6": 1, "7 to 84": 31}, "modes_that_carry_the_most_heat": [{"branch": 2, "at": "q = (0, 0, 1/5)", "equivalent_wavevectors": 2, "frequency_cm-1": 31, "speed_km_per_s": 4.6, "lifetime_ps": 17, "percent_of_heat": 5.1}, {"branch": 2, "at": "q = (1/5, 0, 0)", "equivalent_wavevectors": 2, "frequency_cm-1": 45, "speed_km_per_s": 4.7, "lifetime_ps": 8.3, "percent_of_heat": 4.1}, {"branch": 3, "at": "q = (1/5, 0, 0)", "equivalent_wavevectors": 2, "frequency_cm-1": 73, "speed_km_per_s": 7.0, "lifetime_ps": 3.6, "percent_of_heat": 3.9}, {"branch": 2, "at": "q = (1/5, 1/7, 0)", "equivalent_wavevectors": 4, "frequency_cm-1": 56, "speed_km_per_s": 4.4, "lifetime_ps": 4.2, "percent_of_heat": 2.8}, {"branch": 3, "at": "q = (0, 0, 1/5)", "equivalent_wavevectors": 2, "frequency_cm-1": 50, "speed_km_per_s": 7.0, "lifetime_ps": 4.0, "percent_of_heat": 2.8}, {"branch": 2, "at": "q = (0, 1/7, 1/5)", "equivalent_wavevectors": 4, "frequency_cm-1": 44, "speed_km_per_s": 4.3, "lifetime_ps": 4.5, "percent_of_heat": 2.4}, {"branch": 1, "at": "q = (0, 1/7, 0)", "equivalent_wavevectors": 2, "frequency_cm-1": 26, "speed_km_per_s": 3.4, "lifetime_ps": 12, "percent_of_heat": 2.3}, {"branch": 1, "at": "q = (0, 0, 1/5)", "equivalent_wavevectors": 2, "frequency_cm-1": 31, "speed_km_per_s": 4.5, "lifetime_ps": 8.1, "percent_of_heat": 2.2}], "heat_capacity_weighted_anharmonic_linewidth_percent_of_frequency": 5.4, "cubic_forces_at_classical_thermal_displacements_percent_of_harmonic": 19, "four_phonon_percent_of_heat_carrying_phonons_scattering": 16, "tunnelling_percent_of_conductivity": 43}, "structure": {"cell": {"a": 6.854, "b": 6.099, "c": 9.761, "beta": 93.83}, "sites": [["Ca", "4e", 0.076, 0.1419, 0.1495], ["Ca", "4e", 0.3529, 0.7175, 0.8047], ["Ca", "4e", 0.3729, 0.2069, 0.9238], ["Al", "4e", 0.1601, 0.5904, 0.0601], ["N", "4e", 0.1033, 0.0389, 0.3823], ["N", "4e", 0.2585, 0.6242, 0.5288], ["N", "4e", 0.3397, 0.0685, 0.6762]], "relaxed_in": "r²SCAN", "starting_structure": "a calculated one from the Materials Project"}, "ground_state": {"method": "r²SCAN", "program": "dft", "energy_above_hull_meV_per_atom": 0, "magnetic_order": "none"}, "notes_on_the_results": {"notes": ["The conductivity would be 12% higher without four-phonon scattering, and unchanged in the relaxation-time approximation.", "Our own correction for the longest sound waves, which phono3py's mesh samples poorly, gives 10% of the conductivity.", "Tunnelling isn't calculated again for the mean values without four-phonon scattering, with one isotope of each element and in grains, but is held at 0.90 W/(m K).", "By the fitted force constants, the lowest optical mode at Γ is 85 cm⁻¹, with 73% of its kinetic energy on Ca (34% on Ca3 and 24% on Ca2) and 25% on N (21% on N3); and the lowest mode of the waves that double the cell, at q = (1/2, 0, 0), is 62 cm⁻¹, moving the atoms mostly along b, with 68% of its kinetic energy on Ca (30% on Ca1 and 24% on Ca3), 19% on N and 13% on Al.", "At 600 K its phonons are strongly damped. Heat then also shifts their frequencies, which is left out, and can change the value by a third or more.", "A separate calculation of its harmonic spectrum, by frozen waves, found no imaginary mode at its own wavevectors."]}, "run_times": {"this_property": ["Drawing of randomly displaced supercells: 3 s on 4 vCPUs (Intel Xeon).", "r²SCAN single point, 74 runs: from 9 s (112 atoms, 2 k-points) to 64 s (140 atoms, 4 k-points) on 16 vCPUs, summing to 26 min.", "r²SCAN DFPT permittivity and Born charges with their ground state (28 atoms, 24 k-points, further k-points of its own for the field's response): 89 s on 4 vCPUs (Intel Xeon Platinum 8488C).", "phono3py and FourPhonon, phonon Boltzmann transport with three-phonon scattering and randomly sampled four-phonon processes, after a fit of force constants to given forces (28 atoms, 175 three-phonon q-points): 6.8 min on 16 vCPUs (Intel Xeon).", "Together these used 8.8 vCPU-hours."]}}